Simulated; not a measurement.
{"formula": "Ca3P6O6N8", "space_group": "P-3", "property": "electronic permittivity and Born charges", "method": {"name": "HSE06 perturbation theory, with the ions held, on the structure from r²SCAN", "program": "dft", "known_error": "In our tests of HSE06 on 19 crystals without moments, the electronic permittivity was typically 2% from the measured one, and at worst 35% too low."}, "notes": ["The indices and the reflectance, at normal incidence, hold well below the gap and above the vibrations, and the polarisability is by Clausius and Mossotti's relation. A single permittivity is a mean over directions, and the single index and the reflectance follow from the mean electronic permittivity. The principal indices are listed lowest first, and the birefringence is their spread.", "Tensors have x along a and y in the plane of a and b, and a Born tensor is that of the atom at its site's listed position, with a row for each direction of the field. An element's sites are numbered in the structure's order.", "The structure's stability wasn't tested in HSE06.", "The remaining notes are on the crystal's structure and ground state.", "The gap in r²SCAN is typically 20 to 30% too narrow, by our tests."], "values": {"electronic_permittivity": 3.44, "refractive_index": 1.86, "principal_refractive_indices": [1.801, 1.881, 1.881], "birefringence": 0.08, "reflectance_below_the_gap": 0.09, "electronic_polarisability_Å3_per_formula_unit": 28.2, "electronic_permittivity_tensor": [[3.54, 0, 0], [0, 3.54, 0], [0, 0, 3.25]], "born_charges_e": [{"site": "Ca1", "mean": 2.67, "tensor": [[2.64, 0.17, 0], [-0.17, 2.64, 0], [0, 0, 2.72]]}, {"site": "Ca2", "mean": 2.65, "tensor": [[2.48, -0.04, 0], [0.04, 2.48, 0], [0, 0, 2.99]]}, {"site": "P", "mean": 3.63, "tensor": [[4.06, -0.22, 0.58], [-0.21, 3.77, 0.37], [-0.19, 0.12, 3.06]]}, {"site": "O", "mean": -1.83, "tensor": [[-1.55, 0, 0.24], [-0.1, -1.65, 0.13], [0.27, 0.1, -2.29]]}, {"site": "N1", "mean": -2.54, "tensor": [[-3.14, -0.08, 0], [0.08, -3.14, 0], [0, 0, -1.36]]}, {"site": "N2", "mean": -2.28, "tensor": [[-2.85, -0.84, -0.77], [-0.78, -2.23, -0.33], [-0.39, -0.26, -1.77]]}]}, "structure": {"cell": {"a": 7.224, "c": 5.834}, "sites": [["Ca", "1a", 0, 0, 0], ["Ca", "2d", "1/3", "2/3", 0.1184], ["P", "6g", 0.1779, 0.3966, 0.6172], ["O", "6g", 0.0748, 0.3605, 0.8532], ["N", "2d", "1/3", "2/3", 0.5878], ["N", "6g", 0.0334, 0.3338, 0.3896]], "relaxed_in": "r²SCAN", "starting_structure": "a guess, made by putting other elements into another crystal's structure, and relaxing or resizing it with learned potentials"}, "ground_state": {"method": "r²SCAN", "program": "dft", "energy_above_hull_meV_per_atom": 4, "magnetic_order": "none"}, "run_times": {"this_property": ["HSE06 single point (23 atoms, 12 k-points): 10 s on 16 vCPUs (AMD EPYC).", "HSE06 DFPT permittivity and Born charges with their ground state (23 atoms, 12 k-points, further k-points of its own for the field's response): 46 s on 16 vCPUs (AMD EPYC).", "Together these used 15 vCPU-minutes."]}}